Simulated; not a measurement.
{"series": "A free film of polar orthorhombic (Pca2₁) Hf0.5Zr0.5O2 with (001) faces, 6 layers of cations thick, in a 1×2 cell, at its crystal's own lattice, with 2 × (OH⁻ added on the polarisation's positive face and H⁺ added on its negative one) in the cell, doped with 1 × (a dopant's neutral group) in the cell", "what_changes": "the dopant", "about": "These values are gathered from the members' own records, and the series may have further members that aren't given here. A pair of members is compared in the methods that have both. The methods disagree on it if two put it in opposite orders, each by more than any stated margin, and it's otherwise too close to tell if one is within that margin. Signs are counted likewise. A percentage is null where the mean size is within the margin. Agreement between methods doesn't show that they're right.", "quantities": [{"quantity": "the segregation energy from the middle to the top layer, in eV for each atom of the first-named dopant", "methods_and_checks": ["Single points, in VASP unless another code is named, on r²SCAN+rVV10 structures that the learned potential PET-MAD searched, at 0 K with static nuclei. One-shot HSE06 is HSE06's energy and levels on r²SCAN+rVV10's orbitals, without self-consistency. Each member is in the lowest form that was found to keep its phase and its dopants' depth, and their sites in those needn't be alike. r²SCAN+rVV10's segregation energies, against 4 estimated from annealed surfaces (Y in ZrO2 and Al2O3, Ca in MgO and Mg in Al2O3): 143% off on average (our mark is 50%), and 3 are too large in size; 4 of 4 have the right sign. This missed our marks. Their trends across dopants, and the solution energies, are unchecked. A search with twice the effort, from another seed, found a lower form, by over 0.05 eV a cell, in 3 of 35 of the dopants' depths that keep their phase. The largest gain was 1.05 eV a cell, or 70% of their mean solution energy."], "members": [{"member": "1 N for O and 1 F for O", "note": "Its record lists doubts. Its top is the polarisation's negative face.", "r²SCAN+rVV10": -1.677, "r²SCAN": -1.641, "PBEsol": -1.603, "LDA": -1.65, "one-shot HSE06": -1.578}, {"member": "2 N for O and 1 O vacancy", "note": "Its record lists doubts. With the dopants in the middle, the bonds of a face's layer change by 0.39 Å, though the film passes our mark, so the values that count from it include that rearrangement. Its top is the polarisation's negative face.", "r²SCAN+rVV10": -0.997, "r²SCAN": -0.966, "PBEsol": -0.923, "LDA": -1.001, "one-shot HSE06": -0.917}, {"member": "1 Ba for Hf and 1 O vacancy", "note": "Its record lists doubts. With the dopants in the middle, the bonds of a face's layer change by 0.46 Å, though the film passes our mark, so the values that count from it include that rearrangement. Its top is the polarisation's negative face.", "r²SCAN+rVV10": -2.706, "r²SCAN": -2.575, "PBEsol": -2.367, "LDA": -2.552, "one-shot HSE06": -2.474}, {"member": "1 Be for Hf and 1 O vacancy", "note": "Its record lists doubts. With the dopants in the middle, the bonds of a face's layer change by 0.50 Å, though the film passes our mark, so the values that count from it include that rearrangement. Its top is the polarisation's negative face.", "r²SCAN+rVV10": -1.498, "r²SCAN": -1.354, "PBEsol": -1.35, "LDA": -1.544, "one-shot HSE06": -1.379}, {"member": "1 Ca for Hf and 1 O vacancy", "note": "Its record lists doubts. With the dopants in the middle, the bonds of a face's layer change by 0.43 Å, though the film passes our mark, so the values that count from it include that rearrangement. Its top is the polarisation's negative face.", "r²SCAN+rVV10": -0.995, "r²SCAN": -0.857, "PBEsol": -0.859, "LDA": -1.026, "one-shot HSE06": -0.804}, {"member": "1 Mg for Hf and 1 O vacancy", "note": "Its record lists doubts. With the dopants in the middle, the bonds of a face's layer change by 0.50 Å, though the film passes our mark, so the values that count from it include that rearrangement. Its top is the polarisation's negative face.", "r²SCAN+rVV10": -0.974, "r²SCAN": -0.769, "PBEsol": -0.758, "LDA": -1.083, "one-shot HSE06": -0.748}, {"member": "1 Sr for Hf and 1 O vacancy", "note": "Its record lists doubts. With the dopants in the middle, the bonds of a face's layer change by 0.48 Å, though the film passes our mark, so the values that count from it include that rearrangement. Its top is the polarisation's negative face.", "r²SCAN+rVV10": -1.709, "r²SCAN": -1.541, "PBEsol": -1.496, "LDA": -1.667, "one-shot HSE06": -1.45}, {"member": "1 Zn for Hf and 1 O vacancy", "note": "Its record lists doubts. With the dopants in the middle, the bonds of a face's layer change by 0.50 Å, though the film passes our mark, so the values that count from it include that rearrangement. Its top is the polarisation's negative face.", "r²SCAN+rVV10": -1.026, "r²SCAN": -0.823, "PBEsol": -0.882, "LDA": -1.253, "one-shot HSE06": -0.786}, {"member": "1 La for Hf and 1 F for O", "note": "Its record lists doubts. With the dopants in the middle, the bonds of a face's layer change by 0.33 Å, though the film passes our mark, so the values that count from it include that rearrangement. Its top is the polarisation's negative face.", "r²SCAN+rVV10": -2.009, "r²SCAN": -1.916, "PBEsol": -1.784, "LDA": -1.838, "one-shot HSE06": -1.847}, {"member": "1 La for Hf and 1 interstitial H", "note": "Its record lists doubts. With the dopants in the middle, the bonds of a face's layer change by 0.62 Å, though the film passes our mark, so the values that count from it include that rearrangement. Its top is the polarisation's negative face.", "r²SCAN+rVV10": -2.339, "r²SCAN": -2.253, "PBEsol": -1.919, "LDA": -1.98, "one-shot HSE06": -2.257}, {"member": "1 Y for Hf and 1 interstitial H", "note": "Its record lists doubts. Its top is the polarisation's negative face."}, {"member": "2 Dy for Hf and 1 O vacancy", "note": "Its record lists doubts. With the dopants in the middle, the bonds of a face's layer change by 0.48 Å, though the film passes our mark, so the values that count from it include that rearrangement. Its top is the polarisation's negative face.", "r²SCAN+rVV10": -0.329, "r²SCAN": -0.265, "PBEsol": -0.257, "LDA": -0.331, "one-shot HSE06": -0.236}, {"member": "2 Ga for Hf and 1 O vacancy", "note": "Its record lists doubts. With the dopants in the middle, the bonds of a face's layer change by 0.52 Å, though the film passes our mark, so the values that count from it include that rearrangement. Its top is the polarisation's negative face.", "r²SCAN+rVV10": -0.898, "r²SCAN": -0.774, "PBEsol": -0.732, "LDA": -0.887, "one-shot HSE06": -0.678}, {"member": "2 Gd for Hf and 1 O vacancy", "note": "Its record lists doubts. With the dopants in the middle, the bonds of a face's layer change by 0.48 Å, though the film passes our mark, so the values that count from it include that rearrangement. Its top is the polarisation's negative face.", "r²SCAN+rVV10": -0.391, "r²SCAN": -0.33, "PBEsol": -0.301, "LDA": -0.366, "one-shot HSE06": -0.305}, {"member": "2 In for Hf and 1 O vacancy", "note": "Its record lists doubts. With the dopants in the middle, the bonds of a face's layer change by 0.48 Å, though the film passes our mark, so the values that count from it include that rearrangement. Its top is the polarisation's negative face.", "r²SCAN+rVV10": -0.488, "r²SCAN": -0.39, "PBEsol": -0.431, "LDA": -0.61, "one-shot HSE06": -0.37}, {"member": "2 La for Hf and 1 O vacancy", "note": "Its record lists doubts. With the dopants in the middle, the bonds of a face's layer change by 0.49 Å, though the film passes our mark, so the values that count from it include that rearrangement. Its top is the polarisation's negative face.", "r²SCAN+rVV10": -0.928, "r²SCAN": -0.889, "PBEsol": -0.752, "LDA": -0.787, "one-shot HSE06": -0.864}, {"member": "2 Lu for Hf and 1 O vacancy", "note": "Its record lists doubts. With the dopants in the middle, the bonds of a face's layer change by 0.48 Å, though the film passes our mark, so the values that count from it include that rearrangement. Its top is the polarisation's negative face.", "r²SCAN+rVV10": -0.258, "r²SCAN": -0.168, "PBEsol": -0.19, "LDA": -0.334, "one-shot HSE06": -0.148}, {"member": "2 Nd for Hf and 1 O vacancy", "note": "Its record lists doubts. With the dopants in the middle, the bonds of a face's layer change by 0.49 Å, though the film passes our mark, so the values that count from it include that rearrangement. Its top is the polarisation's negative face.", "r²SCAN+rVV10": -0.628, "r²SCAN": -0.584, "PBEsol": -0.479, "LDA": -0.507, "one-shot HSE06": -0.511}, {"member": "2 Sc for Hf and 1 O vacancy", "note": "Its record lists doubts. With the dopants in the middle, the bonds of a face's layer change by 0.48 Å, though the film passes our mark, so the values that count from it include that rearrangement. Its top is the polarisation's negative face.", "r²SCAN+rVV10": -0.483, "r²SCAN": -0.377, "PBEsol": -0.399, "LDA": -0.571, "one-shot HSE06": -0.335}, {"member": "2 Sm for Hf and 1 O vacancy", "note": "Its record lists doubts. With the dopants in the middle, the bonds of a face's layer change by 0.48 Å, though the film passes our mark, so the values that count from it include that rearrangement. Its top is the polarisation's negative face.", "r²SCAN+rVV10": -0.496, "r²SCAN": -0.438, "PBEsol": -0.4, "LDA": -0.459, "one-shot HSE06": -0.392}, {"member": "2 Y for Hf and 1 O vacancy", "note": "Its record lists doubts. With the dopants in the middle, the bonds of a face's layer change by 0.48 Å, though the film passes our mark, so the values that count from it include that rearrangement. Its top is the polarisation's negative face.", "r²SCAN+rVV10": -0.358, "r²SCAN": -0.287, "PBEsol": -0.275, "LDA": -0.356, "one-shot HSE06": -0.259}, {"member": "1 Ce for Hf", "note": "Its top is the polarisation's negative face.", "r²SCAN+rVV10": -1.006, "r²SCAN": -0.97, "PBEsol": -0.914, "LDA": -0.976, "one-shot HSE06": -0.886}, {"member": "1 Ge for Hf", "note": "Its record lists doubts. Its top is the polarisation's negative face."}, {"member": "1 Si for Hf", "note": "Its record lists doubts. Its top is the polarisation's negative face."}, {"member": "1 Ti for Hf", "note": "Its top is the polarisation's negative face.", "r²SCAN+rVV10": -0.623, "r²SCAN": -0.611, "PBEsol": -0.625, "LDA": -0.645, "one-shot HSE06": -0.701}, {"member": "1 Ta for Hf and 1 N for O", "note": "Its record lists doubts. Its top is the polarisation's negative face.", "r²SCAN+rVV10": -1.116, "r²SCAN": -1.153, "PBEsol": -0.994, "LDA": -0.946, "one-shot HSE06": -1.064}], "agreement": {"margin": 0.03, "all methods": {"on_each_member's_sign": {"agree": 23, "disagree": 0}, "on_each_pair's_order": {"agree": 220, "disagree": 20, "too_close_to_tell": 13}}, "r²SCAN against r²SCAN+rVV10": {"on_each_member's_sign": {"agree": 23, "disagree": 0}, "on_each_pair's_order": {"agree": 234, "disagree": 5, "too_close_to_tell": 14}, "mean_difference": 0.087, "mean_absolute_difference_as_percent_of_the_mean_size": 8.7, "mean_absolute_difference_in_changes_between_members_as_percent_of_their_mean_size": 9.4}, "PBEsol against r²SCAN+rVV10": {"on_each_member's_sign": {"agree": 23, "disagree": 0}, "on_each_pair's_order": {"agree": 235, "disagree": 1, "too_close_to_tell": 17}, "mean_difference": 0.141, "mean_absolute_difference_as_percent_of_the_mean_size": 13.6, "mean_absolute_difference_in_changes_between_members_as_percent_of_their_mean_size": 13.6}, "LDA against r²SCAN+rVV10": {"on_each_member's_sign": {"agree": 23, "disagree": 0}, "on_each_pair's_order": {"agree": 228, "disagree": 7, "too_close_to_tell": 18}, "mean_difference": 0.0245, "mean_absolute_difference_as_percent_of_the_mean_size": 8.4, "mean_absolute_difference_in_changes_between_members_as_percent_of_their_mean_size": 18.4}, "one-shot HSE06 against r²SCAN+rVV10": {"on_each_member's_sign": {"agree": 23, "disagree": 0}, "on_each_pair's_order": {"agree": 232, "disagree": 4, "too_close_to_tell": 17}, "mean_difference": 0.128, "mean_absolute_difference_as_percent_of_the_mean_size": 12.9, "mean_absolute_difference_in_changes_between_members_as_percent_of_their_mean_size": 11.3}}}, {"quantity": "the segregation energy from the middle to the bottom layer, in eV for each atom of the first-named dopant", "methods_and_checks": ["Single points, in VASP unless another code is named, on r²SCAN+rVV10 structures that the learned potential PET-MAD searched, at 0 K with static nuclei. One-shot HSE06 is HSE06's energy and levels on r²SCAN+rVV10's orbitals, without self-consistency. Each member is in the lowest form that was found to keep its phase and its dopants' depth, and their sites in those needn't be alike. r²SCAN+rVV10's segregation energies, against 4 estimated from annealed surfaces (Y in ZrO2 and Al2O3, Ca in MgO and Mg in Al2O3): 143% off on average (our mark is 50%), and 3 are too large in size; 4 of 4 have the right sign. This missed our marks. Their trends across dopants, and the solution energies, are unchecked. A search with twice the effort, from another seed, found a lower form, by over 0.05 eV a cell, in 3 of 35 of the dopants' depths that keep their phase. The largest gain was 1.05 eV a cell, or 70% of their mean solution energy."], "members": [{"member": "1 N for O and 1 F for O", "note": "Its record lists doubts. Its top is the polarisation's negative face.", "r²SCAN+rVV10": -1.644, "r²SCAN": -1.605, "PBEsol": -1.469, "LDA": -1.479, "one-shot HSE06": -1.532}, {"member": "2 N for O and 1 O vacancy", "note": "Its record lists doubts. With the dopants in the middle, the bonds of a face's layer change by 0.39 Å, though the film passes our mark, so the values that count from it include that rearrangement. Its top is the polarisation's negative face.", "r²SCAN+rVV10": -0.732, "r²SCAN": -0.735, "PBEsol": -0.656, "LDA": -0.657, "one-shot HSE06": -0.698}, {"member": "1 Ba for Hf and 1 O vacancy", "note": "Its record lists doubts. With the dopants in the middle, the bonds of a face's layer change by 0.46 Å, though the film passes our mark, so the values that count from it include that rearrangement. Its top is the polarisation's negative face.", "r²SCAN+rVV10": -2.374, "r²SCAN": -2.276, "PBEsol": -2.049, "LDA": -2.157, "one-shot HSE06": -2.153}, {"member": "1 Be for Hf and 1 O vacancy", "note": "Its record lists doubts. With the dopants in the middle, the bonds of a face's layer change by 0.50 Å, though the film passes our mark, so the values that count from it include that rearrangement. Its top is the polarisation's negative face.", "r²SCAN+rVV10": -0.87, "r²SCAN": -0.667, "PBEsol": -0.631, "LDA": -0.852, "one-shot HSE06": -0.475}, {"member": "1 Ca for Hf and 1 O vacancy", "note": "Its record lists doubts. With the dopants in the middle, the bonds of a face's layer change by 0.43 Å, though the film passes our mark, so the values that count from it include that rearrangement. Its top is the polarisation's negative face.", "r²SCAN+rVV10": -0.561, "r²SCAN": -0.478, "PBEsol": -0.455, "LDA": -0.496, "one-shot HSE06": -0.409}, {"member": "1 Mg for Hf and 1 O vacancy", "note": "Its record lists doubts. With the dopants in the middle, the bonds of a face's layer change by 0.50 Å, though the film passes our mark, so the values that count from it include that rearrangement. Its top is the polarisation's negative face.", "r²SCAN+rVV10": -0.464, "r²SCAN": -0.354, "PBEsol": -0.251, "LDA": -0.348, "one-shot HSE06": -0.285}, {"member": "1 Sr for Hf and 1 O vacancy", "note": "Its record lists doubts. With the dopants in the middle, the bonds of a face's layer change by 0.48 Å, though the film passes our mark, so the values that count from it include that rearrangement. Its top is the polarisation's negative face.", "r²SCAN+rVV10": -1.375, "r²SCAN": -1.251, "PBEsol": -1.177, "LDA": -1.251, "one-shot HSE06": -1.131}, {"member": "1 Zn for Hf and 1 O vacancy", "note": "Its record lists doubts. With the dopants in the middle, the bonds of a face's layer change by 0.50 Å, though the film passes our mark, so the values that count from it include that rearrangement. Its top is the polarisation's negative face.", "r²SCAN+rVV10": -0.554, "r²SCAN": -0.405, "PBEsol": -0.349, "LDA": -0.534, "one-shot HSE06": -0.24}, {"member": "1 La for Hf and 1 F for O", "note": "Its record lists doubts. With the dopants in the middle, the bonds of a face's layer change by 0.33 Å, though the film passes our mark, so the values that count from it include that rearrangement. Its top is the polarisation's negative face.", "r²SCAN+rVV10": -1.573, "r²SCAN": -1.534, "PBEsol": -1.333, "LDA": -1.258, "one-shot HSE06": -1.388}, {"member": "1 La for Hf and 1 interstitial H", "note": "Its record lists doubts. With the dopants in the middle, the bonds of a face's layer change by 0.62 Å, though the film passes our mark, so the values that count from it include that rearrangement. Its top is the polarisation's negative face.", "r²SCAN+rVV10": -1.992, "r²SCAN": -1.956, "PBEsol": -1.58, "LDA": -1.516, "one-shot HSE06": -1.897}, {"member": "1 Y for Hf and 1 interstitial H", "note": "Its record lists doubts. Its top is the polarisation's negative face."}, {"member": "2 Dy for Hf and 1 O vacancy", "note": "Its record lists doubts. With the dopants in the middle, the bonds of a face's layer change by 0.48 Å, though the film passes our mark, so the values that count from it include that rearrangement. Its top is the polarisation's negative face.", "r²SCAN+rVV10": -0.216, "r²SCAN": -0.166, "PBEsol": -0.119, "LDA": -0.148, "one-shot HSE06": -0.109}, {"member": "2 Ga for Hf and 1 O vacancy", "note": "Its record lists doubts. With the dopants in the middle, the bonds of a face's layer change by 0.52 Å, though the film passes our mark, so the values that count from it include that rearrangement. Its top is the polarisation's negative face.", "r²SCAN+rVV10": -0.672, "r²SCAN": -0.603, "PBEsol": -0.528, "LDA": -0.565, "one-shot HSE06": -0.534}, {"member": "2 Gd for Hf and 1 O vacancy", "note": "Its record lists doubts. With the dopants in the middle, the bonds of a face's layer change by 0.48 Å, though the film passes our mark, so the values that count from it include that rearrangement. Its top is the polarisation's negative face.", "r²SCAN+rVV10": -0.322, "r²SCAN": -0.285, "PBEsol": -0.222, "LDA": -0.228, "one-shot HSE06": -0.219}, {"member": "2 In for Hf and 1 O vacancy", "note": "Its record lists doubts. With the dopants in the middle, the bonds of a face's layer change by 0.48 Å, though the film passes our mark, so the values that count from it include that rearrangement. Its top is the polarisation's negative face.", "r²SCAN+rVV10": -0.236, "r²SCAN": -0.196, "PBEsol": -0.225, "LDA": -0.265, "one-shot HSE06": -0.165}, {"member": "2 La for Hf and 1 O vacancy", "note": "Its record lists doubts. With the dopants in the middle, the bonds of a face's layer change by 0.49 Å, though the film passes our mark, so the values that count from it include that rearrangement. Its top is the polarisation's negative face.", "r²SCAN+rVV10": -0.975, "r²SCAN": -0.93, "PBEsol": -0.769, "LDA": -0.799, "one-shot HSE06": -0.838}, {"member": "2 Lu for Hf and 1 O vacancy", "note": "Its record lists doubts. With the dopants in the middle, the bonds of a face's layer change by 0.48 Å, though the film passes our mark, so the values that count from it include that rearrangement. Its top is the polarisation's negative face.", "r²SCAN+rVV10": -0.052, "r²SCAN": -0.021, "PBEsol": -0.007, "LDA": -0.021, "one-shot HSE06": -0.005}, {"member": "2 Nd for Hf and 1 O vacancy", "note": "Its record lists doubts. With the dopants in the middle, the bonds of a face's layer change by 0.49 Å, though the film passes our mark, so the values that count from it include that rearrangement. Its top is the polarisation's negative face.", "r²SCAN+rVV10": -0.679, "r²SCAN": -0.635, "PBEsol": -0.512, "LDA": -0.531, "one-shot HSE06": -0.495}, {"member": "2 Sc for Hf and 1 O vacancy", "note": "Its record lists doubts. With the dopants in the middle, the bonds of a face's layer change by 0.48 Å, though the film passes our mark, so the values that count from it include that rearrangement. Its top is the polarisation's negative face.", "r²SCAN+rVV10": -0.138, "r²SCAN": -0.097, "PBEsol": -0.077, "LDA": -0.1, "one-shot HSE06": -0.07}, {"member": "2 Sm for Hf and 1 O vacancy", "note": "Its record lists doubts. With the dopants in the middle, the bonds of a face's layer change by 0.48 Å, though the film passes our mark, so the values that count from it include that rearrangement. Its top is the polarisation's negative face.", "r²SCAN+rVV10": -0.495, "r²SCAN": -0.45, "PBEsol": -0.35, "LDA": -0.368, "one-shot HSE06": -0.343}, {"member": "2 Y for Hf and 1 O vacancy", "note": "Its record lists doubts. With the dopants in the middle, the bonds of a face's layer change by 0.48 Å, though the film passes our mark, so the values that count from it include that rearrangement. Its top is the polarisation's negative face.", "r²SCAN+rVV10": -0.253, "r²SCAN": -0.21, "PBEsol": -0.149, "LDA": -0.159, "one-shot HSE06": -0.155}, {"member": "1 Ce for Hf", "note": "Its top is the polarisation's negative face.", "r²SCAN+rVV10": -0.808, "r²SCAN": -0.812, "PBEsol": -0.684, "LDA": -0.639, "one-shot HSE06": -0.685}, {"member": "1 Ge for Hf", "note": "Its record lists doubts. Its top is the polarisation's negative face.", "r²SCAN+rVV10": -1.209, "r²SCAN": -1.133, "PBEsol": -1.064, "LDA": -1.133, "one-shot HSE06": -1.061}, {"member": "1 Si for Hf", "note": "Its record lists doubts. Its top is the polarisation's negative face.", "r²SCAN+rVV10": -1.275, "r²SCAN": -1.144, "PBEsol": -1.221, "LDA": -1.347, "one-shot HSE06": -1.095}, {"member": "1 Ti for Hf", "note": "Its top is the polarisation's negative face.", "r²SCAN+rVV10": -0.925, "r²SCAN": -0.893, "PBEsol": -0.88, "LDA": -0.949, "one-shot HSE06": -0.929}, {"member": "1 Ta for Hf and 1 N for O", "note": "Its record lists doubts. Its top is the polarisation's negative face.", "r²SCAN+rVV10": -1.429, "r²SCAN": -1.452, "PBEsol": -1.253, "LDA": -1.216, "one-shot HSE06": -1.388}], "agreement": {"margin": 0.03, "all methods": {"on_each_member's_sign": {"agree": 24, "disagree": 0, "too_close_to_tell": 1}, "on_each_pair's_order": {"agree": 272, "disagree": 14, "too_close_to_tell": 14}}, "r²SCAN against r²SCAN+rVV10": {"on_each_member's_sign": {"agree": 24, "disagree": 0, "too_close_to_tell": 1}, "on_each_pair's_order": {"agree": 291, "disagree": 3, "too_close_to_tell": 6}, "mean_difference": 0.0614, "mean_absolute_difference_as_percent_of_the_mean_size": 7.3, "mean_absolute_difference_in_changes_between_members_as_percent_of_their_mean_size": 8.0}, "PBEsol against r²SCAN+rVV10": {"on_each_member's_sign": {"agree": 24, "disagree": 0, "too_close_to_tell": 1}, "on_each_pair's_order": {"agree": 286, "disagree": 3, "too_close_to_tell": 11}, "mean_difference": 0.153, "mean_absolute_difference_as_percent_of_the_mean_size": 17.5, "mean_absolute_difference_in_changes_between_members_as_percent_of_their_mean_size": 14.9}, "LDA against r²SCAN+rVV10": {"on_each_member's_sign": {"agree": 24, "disagree": 0, "too_close_to_tell": 1}, "on_each_pair's_order": {"agree": 284, "disagree": 7, "too_close_to_tell": 9}, "mean_difference": 0.112, "mean_absolute_difference_as_percent_of_the_mean_size": 14.0, "mean_absolute_difference_in_changes_between_members_as_percent_of_their_mean_size": 17.8}, "one-shot HSE06 against r²SCAN+rVV10": {"on_each_member's_sign": {"agree": 24, "disagree": 0, "too_close_to_tell": 1}, "on_each_pair's_order": {"agree": 286, "disagree": 6, "too_close_to_tell": 8}, "mean_difference": 0.141, "mean_absolute_difference_as_percent_of_the_mean_size": 16.2, "mean_absolute_difference_in_changes_between_members_as_percent_of_their_mean_size": 14.1}}}, {"quantity": "the change in the top's vacuum level over the bottom's, with the dopants in the top layer, in eV", "methods_and_checks": ["Single points, in VASP unless another code is named, on r²SCAN+rVV10 structures that the learned potential PET-MAD searched, at 0 K with static nuclei. One-shot HSE06 is HSE06's energy and levels on r²SCAN+rVV10's orbitals, without self-consistency. Each member is in the lowest form that was found to keep its phase and its dopants' depth, and their sites in those needn't be alike. It hasn't been checked against measurements. A search with twice the effort, from another seed, found a lower form, by over 0.05 eV a cell, in 3 of 35 of the dopants' depths that keep their phase. The largest gain was 1.05 eV a cell, or 70% of their mean solution energy. With hydrogen on the faces, the levels depend on which of several nearly tied arrangements is lowest. In 33 of our first 94 watered films with several forms, those within 0.1 eV of each other differed by over 0.5 eV in the vacuum's step, and by up to 1.9 eV, or 30% of an ionisation energy. A doped film often has several nearly tied forms, and which is lowest can change the vacuum's step by 1 eV, or as much as its whole size."], "members": [{"member": "1 N for O and 1 F for O", "note": "Its record lists doubts. Its top is the polarisation's negative face.", "r²SCAN+rVV10": 0.84, "r²SCAN": 0.85, "PBEsol": 0.83, "LDA": 0.85}, {"member": "2 N for O and 1 O vacancy", "note": "Its record lists doubts. With the dopants in the middle, the bonds of a face's layer change by 0.39 Å, though the film passes our mark, so the values that count from it include that rearrangement. Its top is the polarisation's negative face.", "r²SCAN+rVV10": 1.06, "r²SCAN": 1.05, "PBEsol": 1.01, "LDA": 1.03}, {"member": "1 Ba for Hf and 1 O vacancy", "note": "Its record lists doubts. With the dopants in the middle, the bonds of a face's layer change by 0.46 Å, though the film passes our mark, so the values that count from it include that rearrangement. Its top is the polarisation's negative face.", "r²SCAN+rVV10": 0.46, "r²SCAN": 0.46, "PBEsol": 0.45, "LDA": 0.47}, {"member": "1 Be for Hf and 1 O vacancy", "note": "Its record lists doubts. With the dopants in the middle, the bonds of a face's layer change by 0.50 Å, though the film passes our mark, so the values that count from it include that rearrangement. Its top is the polarisation's negative face.", "r²SCAN+rVV10": 0.3, "r²SCAN": 0.3, "PBEsol": 0.27, "LDA": 0.27}, {"member": "1 Ca for Hf and 1 O vacancy", "note": "Its record lists doubts. With the dopants in the middle, the bonds of a face's layer change by 0.43 Å, though the film passes our mark, so the values that count from it include that rearrangement. Its top is the polarisation's negative face.", "r²SCAN+rVV10": 0.82, "r²SCAN": 0.82, "PBEsol": 0.79, "LDA": 0.81}, {"member": "1 Mg for Hf and 1 O vacancy", "note": "Its record lists doubts. With the dopants in the middle, the bonds of a face's layer change by 0.50 Å, though the film passes our mark, so the values that count from it include that rearrangement. Its top is the polarisation's negative face.", "r²SCAN+rVV10": -0.04, "r²SCAN": -0.04, "PBEsol": -0.06, "LDA": -0.06}, {"member": "1 Sr for Hf and 1 O vacancy", "note": "Its record lists doubts. With the dopants in the middle, the bonds of a face's layer change by 0.48 Å, though the film passes our mark, so the values that count from it include that rearrangement. Its top is the polarisation's negative face.", "r²SCAN+rVV10": 0.69, "r²SCAN": 0.69, "PBEsol": 0.66, "LDA": 0.69}, {"member": "1 Zn for Hf and 1 O vacancy", "note": "Its record lists doubts. With the dopants in the middle, the bonds of a face's layer change by 0.50 Å, though the film passes our mark, so the values that count from it include that rearrangement. Its top is the polarisation's negative face.", "r²SCAN+rVV10": 0.89, "r²SCAN": 0.89, "PBEsol": 0.86, "LDA": 0.87}, {"member": "1 La for Hf and 1 F for O", "note": "Its record lists doubts. With the dopants in the middle, the bonds of a face's layer change by 0.33 Å, though the film passes our mark, so the values that count from it include that rearrangement. Its top is the polarisation's negative face.", "r²SCAN+rVV10": -0.02, "r²SCAN": -0.02, "PBEsol": 0.0, "LDA": 0.01}, {"member": "1 La for Hf and 1 interstitial H", "note": "Its record lists doubts. With the dopants in the middle, the bonds of a face's layer change by 0.62 Å, though the film passes our mark, so the values that count from it include that rearrangement. Its top is the polarisation's negative face.", "r²SCAN+rVV10": -0.5, "r²SCAN": -0.5, "PBEsol": -0.48, "LDA": -0.49}, {"member": "1 Y for Hf and 1 interstitial H", "note": "Its record lists doubts. Its top is the polarisation's negative face.", "r²SCAN+rVV10": -0.24, "r²SCAN": -0.24, "PBEsol": -0.23, "LDA": -0.24}, {"member": "2 Dy for Hf and 1 O vacancy", "note": "Its record lists doubts. With the dopants in the middle, the bonds of a face's layer change by 0.48 Å, though the film passes our mark, so the values that count from it include that rearrangement. Its top is the polarisation's negative face.", "r²SCAN+rVV10": 0.77, "r²SCAN": 0.77, "PBEsol": 0.75, "LDA": 0.77}, {"member": "2 Ga for Hf and 1 O vacancy", "note": "Its record lists doubts. With the dopants in the middle, the bonds of a face's layer change by 0.52 Å, though the film passes our mark, so the values that count from it include that rearrangement. Its top is the polarisation's negative face.", "r²SCAN+rVV10": -0.02, "r²SCAN": -0.02, "PBEsol": -0.02, "LDA": -0.02}, {"member": "2 Gd for Hf and 1 O vacancy", "note": "Its record lists doubts. With the dopants in the middle, the bonds of a face's layer change by 0.48 Å, though the film passes our mark, so the values that count from it include that rearrangement. Its top is the polarisation's negative face.", "r²SCAN+rVV10": 0.44, "r²SCAN": 0.44, "PBEsol": 0.43, "LDA": 0.45}, {"member": "2 In for Hf and 1 O vacancy", "note": "Its record lists doubts. With the dopants in the middle, the bonds of a face's layer change by 0.48 Å, though the film passes our mark, so the values that count from it include that rearrangement. Its top is the polarisation's negative face.", "r²SCAN+rVV10": 0.04, "r²SCAN": 0.04, "PBEsol": 0.07, "LDA": 0.08}, {"member": "2 La for Hf and 1 O vacancy", "note": "Its record lists doubts. With the dopants in the middle, the bonds of a face's layer change by 0.49 Å, though the film passes our mark, so the values that count from it include that rearrangement. Its top is the polarisation's negative face.", "r²SCAN+rVV10": -0.34, "r²SCAN": -0.34, "PBEsol": -0.34, "LDA": -0.34}, {"member": "2 Lu for Hf and 1 O vacancy", "note": "Its record lists doubts. With the dopants in the middle, the bonds of a face's layer change by 0.48 Å, though the film passes our mark, so the values that count from it include that rearrangement. Its top is the polarisation's negative face.", "r²SCAN+rVV10": -0.05, "r²SCAN": -0.06, "PBEsol": -0.04, "LDA": -0.02}, {"member": "2 Nd for Hf and 1 O vacancy", "note": "Its record lists doubts. With the dopants in the middle, the bonds of a face's layer change by 0.49 Å, though the film passes our mark, so the values that count from it include that rearrangement. Its top is the polarisation's negative face.", "r²SCAN+rVV10": -0.39, "r²SCAN": -0.39, "PBEsol": -0.38, "LDA": -0.39}, {"member": "2 Sc for Hf and 1 O vacancy", "note": "Its record lists doubts. With the dopants in the middle, the bonds of a face's layer change by 0.48 Å, though the film passes our mark, so the values that count from it include that rearrangement. Its top is the polarisation's negative face.", "r²SCAN+rVV10": -0.07, "r²SCAN": -0.07, "PBEsol": -0.06, "LDA": -0.04}, {"member": "2 Sm for Hf and 1 O vacancy", "note": "Its record lists doubts. With the dopants in the middle, the bonds of a face's layer change by 0.48 Å, though the film passes our mark, so the values that count from it include that rearrangement. Its top is the polarisation's negative face.", "r²SCAN+rVV10": 0.73, "r²SCAN": 0.73, "PBEsol": 0.71, "LDA": 0.73}, {"member": "2 Y for Hf and 1 O vacancy", "note": "Its record lists doubts. With the dopants in the middle, the bonds of a face's layer change by 0.48 Å, though the film passes our mark, so the values that count from it include that rearrangement. Its top is the polarisation's negative face.", "r²SCAN+rVV10": 0.77, "r²SCAN": 0.77, "PBEsol": 0.75, "LDA": 0.78}, {"member": "1 Ce for Hf", "note": "Its top is the polarisation's negative face.", "r²SCAN+rVV10": 0.53, "r²SCAN": 0.53, "PBEsol": 0.52, "LDA": 0.52}, {"member": "1 Ge for Hf", "note": "Its record lists doubts. Its top is the polarisation's negative face."}, {"member": "1 Si for Hf", "note": "Its record lists doubts. Its top is the polarisation's negative face."}, {"member": "1 Ti for Hf", "note": "Its top is the polarisation's negative face.", "r²SCAN+rVV10": 1.32, "r²SCAN": 1.33, "PBEsol": 1.26, "LDA": 1.27}, {"member": "1 Ta for Hf and 1 N for O", "note": "Its record lists doubts. Its top is the polarisation's negative face.", "r²SCAN+rVV10": 1.04, "r²SCAN": 1.04, "PBEsol": 1.01, "LDA": 1.02}], "agreement": {"margin": 0.05, "all methods": {"on_each_member's_sign": {"agree": 18, "disagree": 0, "too_close_to_tell": 6}, "on_each_pair's_order": {"agree": 254, "disagree": 0, "too_close_to_tell": 22}}, "r²SCAN against r²SCAN+rVV10": {"on_each_member's_sign": {"agree": 19, "disagree": 0, "too_close_to_tell": 5}, "on_each_pair's_order": {"agree": 255, "disagree": 0, "too_close_to_tell": 21}, "mean_difference": 0.0, "mean_absolute_difference_as_percent_of_the_mean_size": 0.3, "mean_absolute_difference_in_changes_between_members_as_percent_of_their_mean_size": 0.5}, "PBEsol against r²SCAN+rVV10": {"on_each_member's_sign": {"agree": 19, "disagree": 0, "too_close_to_tell": 5}, "on_each_pair's_order": {"agree": 255, "disagree": 0, "too_close_to_tell": 21}, "mean_difference": -0.0113, "mean_absolute_difference_as_percent_of_the_mean_size": 4.0, "mean_absolute_difference_in_changes_between_members_as_percent_of_their_mean_size": 4.2}, "LDA against r²SCAN+rVV10": {"on_each_member's_sign": {"agree": 18, "disagree": 0, "too_close_to_tell": 6}, "on_each_pair's_order": {"agree": 254, "disagree": 0, "too_close_to_tell": 22}, "mean_difference": -0.000417, "mean_absolute_difference_as_percent_of_the_mean_size": 3.0, "mean_absolute_difference_in_changes_between_members_as_percent_of_their_mean_size": 3.9}}}, {"quantity": "the solution energy in the middle, against the dopants' and the host's own compounds, in eV for each atom of the first-named dopant", "methods_and_checks": ["Single points, in VASP unless another code is named, on r²SCAN+rVV10 structures that the learned potential PET-MAD searched, at 0 K with static nuclei. One-shot HSE06 is HSE06's energy and levels on r²SCAN+rVV10's orbitals, without self-consistency. Each member is in the lowest form that was found to keep its phase and its dopants' depth, and their sites in those needn't be alike. r²SCAN+rVV10's segregation energies, against 4 estimated from annealed surfaces (Y in ZrO2 and Al2O3, Ca in MgO and Mg in Al2O3): 143% off on average (our mark is 50%), and 3 are too large in size; 4 of 4 have the right sign. This missed our marks. Their trends across dopants, and the solution energies, are unchecked. A search with twice the effort, from another seed, found a lower form, by over 0.05 eV a cell, in 3 of 35 of the dopants' depths that keep their phase. The largest gain was 1.05 eV a cell, or 70% of their mean solution energy."], "members": [{"member": "1 Ba for Hf and 1 O vacancy", "note": "Its record lists doubts. With the dopants in the middle, the bonds of a face's layer change by 0.46 Å, though the film passes our mark, so the values that count from it include that rearrangement. Its top is the polarisation's negative face.", "r²SCAN+rVV10": 0.55, "r²SCAN": 0.433, "PBEsol": 0.237, "LDA": 0.268, "one-shot HSE06": 0.286}, {"member": "1 Be for Hf and 1 O vacancy", "note": "Its record lists doubts. With the dopants in the middle, the bonds of a face's layer change by 0.50 Å, though the film passes our mark, so the values that count from it include that rearrangement. Its top is the polarisation's negative face.", "r²SCAN+rVV10": 1.667, "r²SCAN": 1.394, "PBEsol": 1.399, "LDA": 1.749, "one-shot HSE06": 1.251}, {"member": "1 Ca for Hf and 1 O vacancy", "note": "Its record lists doubts. With the dopants in the middle, the bonds of a face's layer change by 0.43 Å, though the film passes our mark, so the values that count from it include that rearrangement. Its top is the polarisation's negative face.", "r²SCAN+rVV10": 0.026, "r²SCAN": -0.115, "PBEsol": -0.161, "LDA": -0.042, "one-shot HSE06": -0.244}, {"member": "1 Mg for Hf and 1 O vacancy", "note": "Its record lists doubts. With the dopants in the middle, the bonds of a face's layer change by 0.50 Å, though the film passes our mark, so the values that count from it include that rearrangement. Its top is the polarisation's negative face.", "r²SCAN+rVV10": 0.792, "r²SCAN": 0.586, "PBEsol": 0.51, "LDA": 0.809, "one-shot HSE06": 0.464}, {"member": "1 Sr for Hf and 1 O vacancy", "note": "Its record lists doubts. With the dopants in the middle, the bonds of a face's layer change by 0.48 Å, though the film passes our mark, so the values that count from it include that rearrangement. Its top is the polarisation's negative face.", "r²SCAN+rVV10": 0.116, "r²SCAN": -0.043, "PBEsol": -0.106, "LDA": -0.033, "one-shot HSE06": -0.192}, {"member": "1 Zn for Hf and 1 O vacancy", "note": "Its record lists doubts. With the dopants in the middle, the bonds of a face's layer change by 0.50 Å, though the film passes our mark, so the values that count from it include that rearrangement. Its top is the polarisation's negative face.", "r²SCAN+rVV10": 0.892, "r²SCAN": 0.725, "PBEsol": 0.712, "LDA": 0.954, "one-shot HSE06": 0.605}, {"member": "2 Dy for Hf and 1 O vacancy", "note": "Its record lists doubts. With the dopants in the middle, the bonds of a face's layer change by 0.48 Å, though the film passes our mark, so the values that count from it include that rearrangement. Its top is the polarisation's negative face.", "r²SCAN+rVV10": -0.071, "r²SCAN": -0.096, "PBEsol": -0.134, "LDA": -0.141, "one-shot HSE06": -0.138}, {"member": "2 Ga for Hf and 1 O vacancy", "note": "Its record lists doubts. With the dopants in the middle, the bonds of a face's layer change by 0.52 Å, though the film passes our mark, so the values that count from it include that rearrangement. Its top is the polarisation's negative face.", "r²SCAN+rVV10": 0.777, "r²SCAN": 0.676, "PBEsol": 0.601, "LDA": 0.742, "one-shot HSE06": 0.602}, {"member": "2 Gd for Hf and 1 O vacancy", "note": "Its record lists doubts. With the dopants in the middle, the bonds of a face's layer change by 0.48 Å, though the film passes our mark, so the values that count from it include that rearrangement. Its top is the polarisation's negative face.", "r²SCAN+rVV10": -0.071, "r²SCAN": -0.087, "PBEsol": -0.132, "LDA": -0.158, "one-shot HSE06": -0.128}, {"member": "2 In for Hf and 1 O vacancy", "note": "Its record lists doubts. With the dopants in the middle, the bonds of a face's layer change by 0.48 Å, though the film passes our mark, so the values that count from it include that rearrangement. Its top is the polarisation's negative face.", "r²SCAN+rVV10": 0.252, "r²SCAN": 0.203, "PBEsol": 0.204, "LDA": 0.262, "one-shot HSE06": 0.158}, {"member": "2 La for Hf and 1 O vacancy", "note": "Its record lists doubts. With the dopants in the middle, the bonds of a face's layer change by 0.49 Å, though the film passes our mark, so the values that count from it include that rearrangement. Its top is the polarisation's negative face.", "r²SCAN+rVV10": 0.177, "r²SCAN": 0.144, "PBEsol": 0.046, "LDA": 0.014, "one-shot HSE06": 0.061}, {"member": "2 Lu for Hf and 1 O vacancy", "note": "Its record lists doubts. With the dopants in the middle, the bonds of a face's layer change by 0.48 Å, though the film passes our mark, so the values that count from it include that rearrangement. Its top is the polarisation's negative face.", "r²SCAN+rVV10": -0.021, "r²SCAN": -0.06, "PBEsol": -0.087, "LDA": -0.056, "one-shot HSE06": -0.102}, {"member": "2 Nd for Hf and 1 O vacancy", "note": "Its record lists doubts. With the dopants in the middle, the bonds of a face's layer change by 0.49 Å, though the film passes our mark, so the values that count from it include that rearrangement. Its top is the polarisation's negative face.", "r²SCAN+rVV10": 0.037, "r²SCAN": -0.003, "PBEsol": -0.069, "LDA": -0.086, "one-shot HSE06": -0.113}, {"member": "2 Sc for Hf and 1 O vacancy", "note": "Its record lists doubts. With the dopants in the middle, the bonds of a face's layer change by 0.48 Å, though the film passes our mark, so the values that count from it include that rearrangement. Its top is the polarisation's negative face.", "r²SCAN+rVV10": 0.192, "r²SCAN": 0.13, "PBEsol": 0.118, "LDA": 0.212, "one-shot HSE06": 0.1}, {"member": "2 Sm for Hf and 1 O vacancy", "note": "Its record lists doubts. With the dopants in the middle, the bonds of a face's layer change by 0.48 Å, though the film passes our mark, so the values that count from it include that rearrangement. Its top is the polarisation's negative face.", "r²SCAN+rVV10": -0.042, "r²SCAN": -0.048, "PBEsol": -0.109, "LDA": -0.153, "one-shot HSE06": -0.098}, {"member": "2 Y for Hf and 1 O vacancy", "note": "Its record lists doubts. With the dopants in the middle, the bonds of a face's layer change by 0.48 Å, though the film passes our mark, so the values that count from it include that rearrangement. Its top is the polarisation's negative face.", "r²SCAN+rVV10": -0.039, "r²SCAN": -0.066, "PBEsol": -0.112, "LDA": -0.121, "one-shot HSE06": -0.112}, {"member": "1 Ce for Hf", "note": "Its top is the polarisation's negative face.", "r²SCAN+rVV10": 0.518, "r²SCAN": 0.513, "PBEsol": 0.463, "LDA": 0.434, "one-shot HSE06": 0.427}, {"member": "1 Ge for Hf", "note": "Its record lists doubts. Its top is the polarisation's negative face.", "r²SCAN+rVV10": 0.8, "r²SCAN": 0.723, "PBEsol": 0.649, "LDA": 0.774, "one-shot HSE06": 0.7}, {"member": "1 Si for Hf", "note": "Its record lists doubts. Its top is the polarisation's negative face.", "r²SCAN+rVV10": 1.292, "r²SCAN": 1.328, "PBEsol": 1.233, "LDA": 1.209, "one-shot HSE06": 1.469}, {"member": "1 Ti for Hf", "note": "Its top is the polarisation's negative face.", "r²SCAN+rVV10": 0.229, "r²SCAN": 0.219, "PBEsol": 0.195, "LDA": 0.245, "one-shot HSE06": 0.284}, {"member": "1 Ta for Hf and 1 N for O", "note": "Its record lists doubts. Its top is the polarisation's negative face.", "r²SCAN+rVV10": 0.505, "r²SCAN": 0.483, "PBEsol": 0.504, "LDA": 0.545, "one-shot HSE06": 0.51}], "agreement": {"margin": 0.03, "all methods": {"on_each_member's_sign": {"agree": 16, "disagree": 2, "too_close_to_tell": 3}, "on_each_pair's_order": {"agree": 169, "disagree": 19, "too_close_to_tell": 22}}, "r²SCAN against r²SCAN+rVV10": {"on_each_member's_sign": {"agree": 17, "disagree": 1, "too_close_to_tell": 3}, "on_each_pair's_order": {"agree": 182, "disagree": 6, "too_close_to_tell": 22}, "mean_difference": -0.0733, "mean_absolute_difference_as_percent_of_the_mean_size": 17.8, "mean_absolute_difference_in_changes_between_members_as_percent_of_their_mean_size": 16.1}, "PBEsol against r²SCAN+rVV10": {"on_each_member's_sign": {"agree": 17, "disagree": 2, "too_close_to_tell": 2}, "on_each_pair's_order": {"agree": 180, "disagree": 6, "too_close_to_tell": 24}, "mean_difference": -0.125, "mean_absolute_difference_as_percent_of_the_mean_size": 28.9, "mean_absolute_difference_in_changes_between_members_as_percent_of_their_mean_size": 18.9}, "LDA against r²SCAN+rVV10": {"on_each_member's_sign": {"agree": 16, "disagree": 2, "too_close_to_tell": 3}, "on_each_pair's_order": {"agree": 188, "disagree": 2, "too_close_to_tell": 20}, "mean_difference": -0.0548, "mean_absolute_difference_as_percent_of_the_mean_size": 18.1, "mean_absolute_difference_in_changes_between_members_as_percent_of_their_mean_size": 18.2}, "one-shot HSE06 against r²SCAN+rVV10": {"on_each_member's_sign": {"agree": 17, "disagree": 2, "too_close_to_tell": 2}, "on_each_pair's_order": {"agree": 171, "disagree": 16, "too_close_to_tell": 23}, "mean_difference": -0.133, "mean_absolute_difference_as_percent_of_the_mean_size": 36.0, "mean_absolute_difference_in_changes_between_members_as_percent_of_their_mean_size": 29.6}}}, {"quantity": "the solution energy in the top layer, against the dopants' and the host's own compounds, in eV for each atom of the first-named dopant", "methods_and_checks": ["Single points, in VASP unless another code is named, on r²SCAN+rVV10 structures that the learned potential PET-MAD searched, at 0 K with static nuclei. One-shot HSE06 is HSE06's energy and levels on r²SCAN+rVV10's orbitals, without self-consistency. Each member is in the lowest form that was found to keep its phase and its dopants' depth, and their sites in those needn't be alike. r²SCAN+rVV10's segregation energies, against 4 estimated from annealed surfaces (Y in ZrO2 and Al2O3, Ca in MgO and Mg in Al2O3): 143% off on average (our mark is 50%), and 3 are too large in size; 4 of 4 have the right sign. This missed our marks. Their trends across dopants, and the solution energies, are unchecked. A search with twice the effort, from another seed, found a lower form, by over 0.05 eV a cell, in 3 of 35 of the dopants' depths that keep their phase. The largest gain was 1.05 eV a cell, or 70% of their mean solution energy."], "members": [{"member": "1 Ba for Hf and 1 O vacancy", "note": "Its record lists doubts. With the dopants in the middle, the bonds of a face's layer change by 0.46 Å, though the film passes our mark, so the values that count from it include that rearrangement. Its top is the polarisation's negative face.", "r²SCAN+rVV10": -2.156, "r²SCAN": -2.141, "PBEsol": -2.129, "LDA": -2.284, "one-shot HSE06": -2.188}, {"member": "1 Be for Hf and 1 O vacancy", "note": "Its record lists doubts. With the dopants in the middle, the bonds of a face's layer change by 0.50 Å, though the film passes our mark, so the values that count from it include that rearrangement. Its top is the polarisation's negative face.", "r²SCAN+rVV10": 0.169, "r²SCAN": 0.04, "PBEsol": 0.049, "LDA": 0.205, "one-shot HSE06": -0.128}, {"member": "1 Ca for Hf and 1 O vacancy", "note": "Its record lists doubts. With the dopants in the middle, the bonds of a face's layer change by 0.43 Å, though the film passes our mark, so the values that count from it include that rearrangement. Its top is the polarisation's negative face.", "r²SCAN+rVV10": -0.969, "r²SCAN": -0.972, "PBEsol": -1.02, "LDA": -1.068, "one-shot HSE06": -1.048}, {"member": "1 Mg for Hf and 1 O vacancy", "note": "Its record lists doubts. With the dopants in the middle, the bonds of a face's layer change by 0.50 Å, though the film passes our mark, so the values that count from it include that rearrangement. Its top is the polarisation's negative face.", "r²SCAN+rVV10": -0.183, "r²SCAN": -0.183, "PBEsol": -0.248, "LDA": -0.274, "one-shot HSE06": -0.284}, {"member": "1 Sr for Hf and 1 O vacancy", "note": "Its record lists doubts. With the dopants in the middle, the bonds of a face's layer change by 0.48 Å, though the film passes our mark, so the values that count from it include that rearrangement. Its top is the polarisation's negative face.", "r²SCAN+rVV10": -1.593, "r²SCAN": -1.584, "PBEsol": -1.602, "LDA": -1.7, "one-shot HSE06": -1.642}, {"member": "1 Zn for Hf and 1 O vacancy", "note": "Its record lists doubts. With the dopants in the middle, the bonds of a face's layer change by 0.50 Å, though the film passes our mark, so the values that count from it include that rearrangement. Its top is the polarisation's negative face.", "r²SCAN+rVV10": -0.134, "r²SCAN": -0.098, "PBEsol": -0.17, "LDA": -0.298, "one-shot HSE06": -0.181}, {"member": "2 Dy for Hf and 1 O vacancy", "note": "Its record lists doubts. With the dopants in the middle, the bonds of a face's layer change by 0.48 Å, though the film passes our mark, so the values that count from it include that rearrangement. Its top is the polarisation's negative face.", "r²SCAN+rVV10": -0.401, "r²SCAN": -0.362, "PBEsol": -0.39, "LDA": -0.472, "one-shot HSE06": -0.374}, {"member": "2 Ga for Hf and 1 O vacancy", "note": "Its record lists doubts. With the dopants in the middle, the bonds of a face's layer change by 0.52 Å, though the film passes our mark, so the values that count from it include that rearrangement. Its top is the polarisation's negative face.", "r²SCAN+rVV10": -0.121, "r²SCAN": -0.099, "PBEsol": -0.131, "LDA": -0.145, "one-shot HSE06": -0.075}, {"member": "2 Gd for Hf and 1 O vacancy", "note": "Its record lists doubts. With the dopants in the middle, the bonds of a face's layer change by 0.48 Å, though the film passes our mark, so the values that count from it include that rearrangement. Its top is the polarisation's negative face.", "r²SCAN+rVV10": -0.462, "r²SCAN": -0.417, "PBEsol": -0.433, "LDA": -0.524, "one-shot HSE06": -0.434}, {"member": "2 In for Hf and 1 O vacancy", "note": "Its record lists doubts. With the dopants in the middle, the bonds of a face's layer change by 0.48 Å, though the film passes our mark, so the values that count from it include that rearrangement. Its top is the polarisation's negative face.", "r²SCAN+rVV10": -0.236, "r²SCAN": -0.187, "PBEsol": -0.228, "LDA": -0.348, "one-shot HSE06": -0.213}, {"member": "2 La for Hf and 1 O vacancy", "note": "Its record lists doubts. With the dopants in the middle, the bonds of a face's layer change by 0.49 Å, though the film passes our mark, so the values that count from it include that rearrangement. Its top is the polarisation's negative face.", "r²SCAN+rVV10": -0.751, "r²SCAN": -0.744, "PBEsol": -0.707, "LDA": -0.773, "one-shot HSE06": -0.803}, {"member": "2 Lu for Hf and 1 O vacancy", "note": "Its record lists doubts. With the dopants in the middle, the bonds of a face's layer change by 0.48 Å, though the film passes our mark, so the values that count from it include that rearrangement. Its top is the polarisation's negative face.", "r²SCAN+rVV10": -0.279, "r²SCAN": -0.228, "PBEsol": -0.277, "LDA": -0.391, "one-shot HSE06": -0.25}, {"member": "2 Nd for Hf and 1 O vacancy", "note": "Its record lists doubts. With the dopants in the middle, the bonds of a face's layer change by 0.49 Å, though the film passes our mark, so the values that count from it include that rearrangement. Its top is the polarisation's negative face.", "r²SCAN+rVV10": -0.59, "r²SCAN": -0.587, "PBEsol": -0.549, "LDA": -0.593, "one-shot HSE06": -0.624}, {"member": "2 Sc for Hf and 1 O vacancy", "note": "Its record lists doubts. With the dopants in the middle, the bonds of a face's layer change by 0.48 Å, though the film passes our mark, so the values that count from it include that rearrangement. Its top is the polarisation's negative face.", "r²SCAN+rVV10": -0.291, "r²SCAN": -0.247, "PBEsol": -0.281, "LDA": -0.359, "one-shot HSE06": -0.235}, {"member": "2 Sm for Hf and 1 O vacancy", "note": "Its record lists doubts. With the dopants in the middle, the bonds of a face's layer change by 0.48 Å, though the film passes our mark, so the values that count from it include that rearrangement. Its top is the polarisation's negative face.", "r²SCAN+rVV10": -0.538, "r²SCAN": -0.485, "PBEsol": -0.509, "LDA": -0.612, "one-shot HSE06": -0.489}, {"member": "2 Y for Hf and 1 O vacancy", "note": "Its record lists doubts. With the dopants in the middle, the bonds of a face's layer change by 0.48 Å, though the film passes our mark, so the values that count from it include that rearrangement. Its top is the polarisation's negative face.", "r²SCAN+rVV10": -0.396, "r²SCAN": -0.353, "PBEsol": -0.388, "LDA": -0.477, "one-shot HSE06": -0.371}, {"member": "1 Ce for Hf", "note": "Its top is the polarisation's negative face.", "r²SCAN+rVV10": -0.488, "r²SCAN": -0.457, "PBEsol": -0.451, "LDA": -0.542, "one-shot HSE06": -0.459}, {"member": "1 Ge for Hf", "note": "Its record lists doubts. Its top is the polarisation's negative face."}, {"member": "1 Si for Hf", "note": "Its record lists doubts. Its top is the polarisation's negative face."}, {"member": "1 Ti for Hf", "note": "Its top is the polarisation's negative face.", "r²SCAN+rVV10": -0.394, "r²SCAN": -0.392, "PBEsol": -0.43, "LDA": -0.4, "one-shot HSE06": -0.416}, {"member": "1 Ta for Hf and 1 N for O", "note": "Its record lists doubts. Its top is the polarisation's negative face.", "r²SCAN+rVV10": -0.611, "r²SCAN": -0.67, "PBEsol": -0.49, "LDA": -0.401, "one-shot HSE06": -0.554}], "agreement": {"margin": 0.03, "all methods": {"on_each_member's_sign": {"agree": 18, "disagree": 1}, "on_each_pair's_order": {"agree": 146, "disagree": 12, "too_close_to_tell": 13}}, "r²SCAN against r²SCAN+rVV10": {"on_each_member's_sign": {"agree": 19, "disagree": 0}, "on_each_pair's_order": {"agree": 161, "disagree": 0, "too_close_to_tell": 10}, "mean_difference": 0.0136, "mean_absolute_difference_as_percent_of_the_mean_size": 5.9, "mean_absolute_difference_in_changes_between_members_as_percent_of_their_mean_size": 8.0}, "PBEsol against r²SCAN+rVV10": {"on_each_member's_sign": {"agree": 19, "disagree": 0}, "on_each_pair's_order": {"agree": 159, "disagree": 0, "too_close_to_tell": 12}, "mean_difference": 0.00211, "mean_absolute_difference_as_percent_of_the_mean_size": 6.4, "mean_absolute_difference_in_changes_between_members_as_percent_of_their_mean_size": 10.3}, "LDA against r²SCAN+rVV10": {"on_each_member's_sign": {"agree": 19, "disagree": 0}, "on_each_pair's_order": {"agree": 153, "disagree": 5, "too_close_to_tell": 13}, "mean_difference": -0.0543, "mean_absolute_difference_as_percent_of_the_mean_size": 14.2, "mean_absolute_difference_in_changes_between_members_as_percent_of_their_mean_size": 15.1}, "one-shot HSE06 against r²SCAN+rVV10": {"on_each_member's_sign": {"agree": 18, "disagree": 1}, "on_each_pair's_order": {"agree": 157, "disagree": 4, "too_close_to_tell": 10}, "mean_difference": -0.0181, "mean_absolute_difference_as_percent_of_the_mean_size": 10.1, "mean_absolute_difference_in_changes_between_members_as_percent_of_their_mean_size": 15.1}}}, {"quantity": "the solution energy in the top layer, against the dopants' and the host's own compounds and free H2O at 0 K, in eV for each atom of the first-named dopant", "methods_and_checks": ["Single points, in VASP unless another code is named, on r²SCAN+rVV10 structures that the learned potential PET-MAD searched, at 0 K with static nuclei. One-shot HSE06 is HSE06's energy and levels on r²SCAN+rVV10's orbitals, without self-consistency. Each member is in the lowest form that was found to keep its phase and its dopants' depth, and their sites in those needn't be alike. r²SCAN+rVV10's segregation energies, against 4 estimated from annealed surfaces (Y in ZrO2 and Al2O3, Ca in MgO and Mg in Al2O3): 143% off on average (our mark is 50%), and 3 are too large in size; 4 of 4 have the right sign. This missed our marks. Their trends across dopants, and the solution energies, are unchecked. A search with twice the effort, from another seed, found a lower form, by over 0.05 eV a cell, in 3 of 35 of the dopants' depths that keep their phase. The largest gain was 1.05 eV a cell, or 70% of their mean solution energy."], "members": [{"member": "1 La for Hf and 1 interstitial H", "note": "Its record lists doubts. With the dopants in the middle, the bonds of a face's layer change by 0.62 Å, though the film passes our mark, so the values that count from it include that rearrangement. Its top is the polarisation's negative face.", "r²SCAN+rVV10": -2.302, "r²SCAN": -2.169, "PBEsol": -2.08, "LDA": -2.459, "one-shot HSE06": -2.122}, {"member": "1 Y for Hf and 1 interstitial H", "note": "Its record lists doubts. Its top is the polarisation's negative face.", "r²SCAN+rVV10": -1.775, "r²SCAN": -1.627, "PBEsol": -1.573, "LDA": -1.909, "one-shot HSE06": -1.543}], "agreement": {"margin": 0.03, "all methods": {"on_each_member's_sign": {"agree": 2, "disagree": 0}, "on_each_pair's_order": {"agree": 1, "disagree": 0}}, "r²SCAN against r²SCAN+rVV10": {"on_each_member's_sign": {"agree": 2, "disagree": 0}, "on_each_pair's_order": {"agree": 1, "disagree": 0}, "mean_difference": 0.14, "mean_absolute_difference_as_percent_of_the_mean_size": 6.9, "mean_absolute_difference_in_changes_between_members_as_percent_of_their_mean_size": 2.8}, "PBEsol against r²SCAN+rVV10": {"on_each_member's_sign": {"agree": 2, "disagree": 0}, "on_each_pair's_order": {"agree": 1, "disagree": 0}, "mean_difference": 0.212, "mean_absolute_difference_as_percent_of_the_mean_size": 10.4, "mean_absolute_difference_in_changes_between_members_as_percent_of_their_mean_size": 3.8}, "LDA against r²SCAN+rVV10": {"on_each_member's_sign": {"agree": 2, "disagree": 0}, "on_each_pair's_order": {"agree": 1, "disagree": 0}, "mean_difference": -0.146, "mean_absolute_difference_as_percent_of_the_mean_size": 7.1, "mean_absolute_difference_in_changes_between_members_as_percent_of_their_mean_size": 4.4}, "one-shot HSE06 against r²SCAN+rVV10": {"on_each_member's_sign": {"agree": 2, "disagree": 0}, "on_each_pair's_order": {"agree": 1, "disagree": 0}, "mean_difference": 0.206, "mean_absolute_difference_as_percent_of_the_mean_size": 10.1, "mean_absolute_difference_in_changes_between_members_as_percent_of_their_mean_size": 9.9}}}]}